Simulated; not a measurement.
{"material": "Sb₂Te₃ on ZrSe₃", "family": "stacked monolayers of unlike semiconductors", "design": {"first": "ZrSe3", "second": "Sb2Te3"}, "what": "The band offsets of one monolayer on another. The barrier for an electron is the second sheet's conduction edge less the first's, and for a hole the first's valence edge less the second's. Where a sheet's two faces are of different elements, the one named last faces the other sheet. A polar sheet's free structure may be given either way up. No sheet's stability was tested. Structures are Cartesian, in Å.", "method": "Each free sheet is relaxed in r²SCAN+rVV10 within its structure type, after a rough relaxation in PBEsol. Its band edges against the vacuum are HSE06's, with r²SCAN's shift by spin–orbit coupling. A slightly strained common cell, relaxed in r²SCAN+rVV10, adds the dipole that joining makes. It stands for a twisted or incommensurate stack, on which the spacing and binding depend. The sheets' mixing of states and screening of each other are left out, as are excitons, and an alloy is one ordered cell. All is in VASP, without spin polarisation.", "check_against_measurements": {"summary": "No barrier for electrons was scored against a measurement in this family. Five between dichalcogenides of Mo, W or Pt were missed by 0.07 eV on average (Baranowski 2017, Li 2021, Catanzaro 2023, Zhao 2024, Zhang 2025). The one that was found for another sheet, from MoS₂ into BN, is converted from two measurements for holes that disagree (Xing 2020, Huberich 2026), and the calculation is 1.3 eV under their mean. The barrier for holes failed its check, mostly through doubtful measurements that it missed by up to 2.8 eV, as from WSe₂ into SnS₂ (Zribi 2019). It was 0.4 to 0.5 eV too small into BN from three dichalcogenides (Ulstrup 2019, Sushko 2020, Magorrian 2022), and 0.4 too large from MoSe₂ into PbI₂ (Xiao 2020). From WS₂ into GaS it is 0.97 eV, against 0.58 for stoichiometric GaS and 0.92 for a sulphur-poor film (Lu 2021). The least change below is a guess from those misses. No binding energy was checked.", "properties": {"barrier for electrons": {"bar": "unchecked", "least_change_taken_as_resolved": "0.6 eV"}}, "failed": {"barrier for holes": "an error in a change of 1.12 eV, against a bar of 0.35 and 1.07 for predicting no change, mostly through three doubtful measurements among nine"}}, "caution": "Some of these results are doubtful; see the notes after them.", "first": {"name": "ZrSe3", "formula": "ZrSe3", "structure_type": "chains of trigonal prisms, like ZrSe₃", "edges_against_the_facing_vacuum_eV": {"r2SCAN": {"valence": -5.631, "conduction": -4.781}, "HSE06": {"valence": -5.872, "conduction": -4.564}, "HSE06_with_spin_orbit_shift": {"valence": -5.779, "conduction": -4.558}}, "edges_in_this_cell's_zone": ["Γ", "0.58 Å⁻¹ from Γ"], "gap_eV": 1.222, "least_direct_gap_eV": 1.316, "vacuum_rise_from_far_to_facing_side_eV": 0.0, "before_relaxing": {"symbols": ["Zr", "Se", "Se", "Se", "Zr", "Se", "Se", "Se"], "cell": [[3.77, 0.0, 0.0], [0.0, 5.41, 0.0], [0.0, 0.0, 20.20238]], "positions": [[2.8275, 0.740069, 8.630233], [0.9425, 1.890623, 7.0], [2.8275, 3.430398, 9.604625], [0.9425, 4.950692, 7.056215], [0.9425, 3.436459, 11.572147], [0.9425, 0.74613, 10.597755], [2.8275, 2.285904, 13.20238], [2.8275, 4.635835, 13.146165]]}, "relaxed": {"symbols": ["Zr", "Se", "Se", "Se", "Zr", "Se", "Se", "Se"], "cell": [[3.763781, 0.0, 0.0], [0.0, 5.453173, 0.0], [0.0, 0.0, 20.240007]], "positions": [[2.822836, 0.739144, 8.64573], [0.940945, 1.901928, 7.0], [2.822836, 3.465939, 9.609542], [0.940945, 5.005818, 7.026639], [0.940945, 3.470714, 11.594277], [0.940945, 0.743919, 10.630465], [2.822836, 2.307929, 13.240007], [2.822836, 4.657212, 13.213368]]}}, "second": {"name": "Sb2Te3", "formula": "Sb2Te3", "structure_type": "five planes, like Bi₂Te₃", "edges_against_the_facing_vacuum_eV": {"r2SCAN": {"valence": -5.108, "conduction": -4.169}, "HSE06": {"valence": -5.252, "conduction": -4.156}, "HSE06_with_spin_orbit_shift": {"valence": -5.186, "conduction": -4.468}}, "edges_in_this_cell's_zone": ["0.35 Å⁻¹ from Γ", "Γ"], "gap_eV": 0.718, "least_direct_gap_eV": 0.953, "vacuum_rise_from_far_to_facing_side_eV": 0.0, "before_relaxing": {"symbols": ["Te", "Sb", "Te", "Sb", "Te"], "cell": [[4.245, 0.0, 0.0], [-2.1225, 3.676278, 0.0], [0.0, 0.0, 19.66]], "positions": [[0.0, 0.0, 7.0], [0.0, 2.450852, 8.415], [2.1225, 1.225426, 9.83], [0.0, 0.0, 11.245], [0.0, 2.450852, 12.66]]}, "relaxed": {"symbols": ["Te", "Sb", "Te", "Sb", "Te"], "cell": [[4.262789, 0.0, 0.0], [-2.131394, 3.691684, 0.0], [0.0, 0.0, 21.381159]], "positions": [[0.0, 0.0, 7.0], [0.0, 2.461122, 8.701821], [2.131394, 1.230561, 10.690579], [-0.0, 0.0, 12.679337], [0.0, 2.461122, 14.381159]]}}, "alignment": "type II, with electrons in ZrSe₃ and holes in Sb₂Te₃, 0.67 eV apart", "barriers_from_first_into_second_eV": {"electron": 0.052, "hole": -0.556}, "stack": {"principal_strains": [[0.0278, -0.0003], [0.0003, -0.0257]], "spacing_A": 3.562, "rigid_binding_meV_per_A2": 15.61, "rise_of_second_sheet_by_the_dipole_eV": -0.038, "before_relaxing": {"symbols": ["Zr", "Se", "Se", "Se", "Zr", "Se", "Se", "Se", "Zr", "Se", "Se", "Se", "Zr", "Se", "Se", "Se", "Zr", "Se", "Se", "Se", "Zr", "Se", "Se", "Se", "Zr", "Se", "Se", "Se", "Zr", "Se", "Se", "Se", "Zr", "Se", "Se", "Se", "Zr", "Se", "Se", "Se", "Zr", "Se", "Se", "Se", "Zr", "Se", "Se", "Se", "Zr", "Se", "Se", "Se", "Zr", "Se", "Se", "Se", "Zr", "Se", "Se", "Se", "Zr", "Se", "Se", "Se", "Te", "Sb", "Te", "Sb", "Te", "Te", "Sb", "Te", "Sb", "Te", "Te", "Sb", "Te", "Sb", "Te", "Te", "Sb", "Te", "Sb", "Te", "Te", "Sb", "Te", "Sb", "Te", "Te", "Sb", "Te", "Sb", "Te", "Te", "Sb", "Te", "Sb", "Te", "Te", "Sb", "Te", "Sb", "Te", "Te", "Sb", "Te", "Sb", "Te", "Te", "Sb", "Te", "Sb", "Te", "Te", "Sb", "Te", "Sb", "Te"], "cell": [[11.093872, 0.0, 0.0], [0.409493, 15.207716, 0.0], [0.0, 0.0, 31.050166]], "positions": [[0.982193, 8.55434, 8.64573], [2.216156, 10.455305, 7.0], [3.755873, 8.55434, 9.609542], [5.373415, 10.455305, 7.026639], [3.811916, 10.455305, 11.594277], [1.038236, 10.455305, 10.630465], [2.577952, 8.55434, 13.240007], [4.967629, 8.55434, 13.213368], [6.529129, 8.55434, 8.64573], [7.763092, 10.455305, 7.0], [9.302809, 8.55434, 9.609542], [10.920351, 10.455305, 7.026639], [9.358852, 10.455305, 11.594277], [6.585172, 10.455305, 10.630465], [8.124888, 8.55434, 13.240007], [10.514565, 8.55434, 13.213368], [0.879819, 4.752411, 8.64573], [2.113783, 6.653376, 7.0], [3.653499, 4.752411, 9.609542], [5.271042, 6.653376, 7.026639], [3.709543, 6.653376, 11.594277], [0.935863, 6.653376, 10.630465], [2.475578, 4.752411, 13.240007], [4.865255, 4.752411, 13.213368], [6.426755, 4.752411, 8.64573], [7.660719, 6.653376, 7.0], [9.200435, 4.752411, 9.609542], [10.817978, 6.653376, 7.026639], [9.256479, 6.653376, 11.594277], [6.482799, 6.653376, 10.630465], [8.022514, 4.752411, 13.240007], [10.412191, 4.752411, 13.213368], [0.777446, 0.950482, 8.64573], [2.01141, 2.851447, 7.0], [3.551126, 0.950482, 9.609542], [5.168669, 2.851447, 7.026639], [3.60717, 2.851447, 11.594277], [0.83349, 2.851447, 10.630465], [2.373205, 0.950482, 13.240007], [4.762882, 0.950482, 13.213368], [6.324382, 0.950482, 8.64573], [7.558346, 2.851447, 7.0], [9.098062, 0.950482, 9.609542], [10.715605, 2.851447, 7.026639], [9.154106, 2.851447, 11.594277], [6.380426, 2.851447, 10.630465], [7.920141, 0.950482, 13.240007], [10.309818, 0.950482, 13.213368], [1.084566, 12.356269, 8.64573], [2.318529, 14.257234, 7.0], [3.858246, 12.356269, 9.609542], [5.475788, 14.257234, 7.026639], [3.914289, 14.257234, 11.594277], [1.140609, 14.257234, 10.630465], [2.680325, 12.356269, 13.240007], [5.070002, 12.356269, 13.213368], [6.631502, 12.356269, 8.64573], [7.865465, 14.257234, 7.0], [9.405182, 12.356269, 9.609542], [11.022724, 14.257234, 7.026639], [9.461225, 14.257234, 11.594277], [6.687545, 14.257234, 10.630465], [8.227261, 12.356269, 13.240007], [10.616938, 12.356269, 13.213368], [8.71331, 12.612677, 24.050166], [7.97891, 10.308478, 22.348345], [6.347656, 12.151837, 20.359587], [8.71331, 12.612677, 18.370829], [7.97891, 10.308478, 16.669007], [9.610164, 8.465118, 24.050166], [8.875764, 6.160919, 22.348345], [7.24451, 8.004278, 20.359587], [9.610164, 8.465118, 18.370829], [8.875764, 6.160919, 16.669007], [10.507018, 4.317559, 24.050166], [9.772618, 2.01336, 22.348345], [8.141364, 3.856719, 20.359587], [10.507018, 4.317559, 18.370829], [9.772618, 2.01336, 16.669007], [4.716401, 13.995196, 24.050166], [3.982002, 11.690997, 22.348345], [2.350748, 13.534356, 20.359587], [4.716401, 13.995196, 18.370829], [3.982002, 11.690997, 16.669007], [5.613255, 9.847637, 24.050166], [4.878856, 7.543438, 22.348345], [3.247602, 9.386798, 20.359587], [5.613255, 9.847637, 18.370829], [4.878856, 7.543438, 16.669007], [6.510109, 5.700078, 24.050166], [5.77571, 3.39588, 22.348345], [4.144456, 5.239239, 20.359587], [6.510109, 5.700078, 18.370829], [5.77571, 3.39588, 16.669007], [7.406963, 1.55252, 24.050166], [7.082056, 14.456037, 22.348345], [5.04131, 1.09168, 20.359587], [7.406963, 1.55252, 18.370829], [7.082056, 14.456037, 16.669007], [1.616347, 11.230157, 24.050166], [0.881947, 8.925958, 22.348345], [10.344565, 10.769317, 20.359587], [1.616347, 11.230157, 18.370829], [0.881947, 8.925958, 16.669007], [2.513201, 7.082598, 24.050166], [1.778801, 4.778399, 22.348345], [11.241419, 6.621758, 20.359587], [2.513201, 7.082598, 18.370829], [1.778801, 4.778399, 16.669007], [3.410055, 2.935039, 24.050166], [2.675655, 0.63084, 22.348345], [1.044401, 2.474199, 20.359587], [3.410055, 2.935039, 18.370829], [2.675655, 0.63084, 16.669007], [0.31, 0.17, 24.050166], [11.078965, 13.073517, 22.348345], [9.447711, 14.916876, 20.359587], [0.31, 0.17, 18.370829], [11.078965, 13.073517, 16.669007]]}, "relaxed": {"symbols": ["Zr", "Se", "Se", "Se", "Zr", "Se", "Se", "Se", "Zr", "Se", "Se", "Se", "Zr", "Se", "Se", "Se", "Zr", "Se", "Se", "Se", "Zr", "Se", "Se", "Se", "Zr", "Se", "Se", "Se", "Zr", "Se", "Se", "Se", "Zr", "Se", "Se", "Se", "Zr", "Se", "Se", "Se", "Zr", "Se", "Se", "Se", "Zr", "Se", "Se", "Se", "Zr", "Se", "Se", "Se", "Zr", "Se", "Se", "Se", "Zr", "Se", "Se", "Se", "Zr", "Se", "Se", "Se", "Te", "Sb", "Te", "Sb", "Te", "Te", "Sb", "Te", "Sb", "Te", "Te", "Sb", "Te", "Sb", "Te", "Te", "Sb", "Te", "Sb", "Te", "Te", "Sb", "Te", "Sb", "Te", "Te", "Sb", "Te", "Sb", "Te", "Te", "Sb", "Te", "Sb", "Te", "Te", "Sb", "Te", "Sb", "Te", "Te", "Sb", "Te", "Sb", "Te", "Te", "Sb", "Te", "Sb", "Te", "Te", "Sb", "Te", "Sb", "Te"], "cell": [[11.093872, 0.0, 0.0], [0.409493, 15.207716, 0.0], [0.0, 0.0, 31.191658]], "positions": [[0.981977, 8.555266, 8.626834], [2.199109, 10.427062, 7.0], [3.752967, 8.559109, 9.563124], [5.399092, 10.483674, 7.015358], [3.803281, 10.462571, 11.538275], [1.034818, 10.454512, 10.599091], [2.608127, 8.576309, 13.187814], [4.955645, 8.547921, 13.122601], [6.529489, 8.555653, 8.627295], [7.746858, 10.426885, 7.001204], [9.300915, 8.549845, 9.569311], [10.945289, 10.483301, 7.015261], [9.343531, 10.448362, 11.538542], [6.581835, 10.457152, 10.598625], [8.135938, 8.566421, 13.180166], [10.483517, 8.522518, 13.151678], [0.879112, 4.753938, 8.626913], [2.09648, 6.625352, 7.000561], [3.656896, 4.7557, 9.559654], [5.296913, 6.682135, 7.015516], [3.715886, 6.660276, 11.532254], [0.933457, 6.654917, 10.599381], [2.481953, 4.779291, 13.112764], [4.831296, 4.742697, 13.169045], [6.426782, 4.753228, 8.626851], [7.644695, 6.625401, 7.001224], [9.200201, 4.750204, 9.571535], [10.842746, 6.681484, 7.015301], [9.25398, 6.64528, 11.544486], [6.483285, 6.653294, 10.598736], [8.03217, 4.76881, 13.170587], [10.380979, 4.720151, 13.178487], [0.77678, 0.951469, 8.626466], [1.994053, 2.823451, 7.000744], [3.555382, 0.950694, 9.559842], [5.194595, 2.880187, 7.014449], [3.624506, 2.85496, 11.528177], [0.832126, 2.85291, 10.596364], [2.373215, 0.994449, 13.109549], [4.721181, 0.922887, 13.183197], [6.324402, 0.951588, 8.626358], [7.542398, 2.823378, 7.000676], [9.094993, 0.950258, 9.568255], [10.740226, 2.879964, 7.015265], [9.156756, 2.846592, 11.545489], [6.382703, 2.851249, 10.60088], [7.941861, 0.985478, 13.185876], [10.289486, 0.90195, 13.141277], [1.084222, 12.35709, 8.626723], [2.301518, 14.229085, 7.000372], [3.856786, 12.358226, 9.563075], [5.501501, 14.285961, 7.01431], [3.917408, 14.261104, 11.534525], [1.138576, 14.256833, 10.595898], [2.698383, 12.3947, 13.177603], [5.047948, 12.331814, 13.141572], [6.632036, 12.358112, 8.626702], [7.849356, 14.228967, 7.00065], [9.400063, 12.353885, 9.566029], [11.047473, 14.285345, 7.015249], [9.451819, 14.253013, 11.538569], [6.685788, 14.25872, 10.600499], [8.252568, 12.388113, 13.197014], [10.59897, 12.307095, 13.110015], [8.68737, 12.634268, 24.19035], [7.972605, 10.315477, 22.46446], [6.353209, 12.143516, 20.456702], [8.718868, 12.608465, 18.429959], [8.009666, 10.293575, 16.703702], [9.58623, 8.486961, 24.191572], [8.866616, 6.168921, 22.4645], [7.247952, 7.996788, 20.456877], [9.620037, 8.463022, 18.433786], [8.908466, 6.152959, 16.712876], [10.48251, 4.340563, 24.190697], [9.763135, 2.019089, 22.465598], [8.139226, 3.852598, 20.459523], [10.511397, 4.315419, 18.450569], [9.798582, 2.009793, 16.72098], [4.690798, 14.015819, 24.190755], [3.972058, 11.696557, 22.474119], [2.352382, 13.536428, 20.454983], [4.736795, 13.989878, 18.45182], [4.008298, 11.647621, 16.73505], [5.587702, 9.866903, 24.190874], [4.871351, 7.54992, 22.472577], [3.250046, 9.388076, 20.451399], [5.627264, 9.839835, 18.446752], [4.903054, 7.5019, 16.72002], [6.482326, 5.720396, 24.191517], [5.766773, 3.403702, 22.471172], [4.146432, 5.239219, 20.452081], [6.521254, 5.690525, 18.435054], [5.808623, 3.360473, 16.70063], [7.380659, 1.573985, 24.190233], [7.074205, 14.463382, 22.470594], [5.042301, 1.088437, 20.453573], [7.413434, 1.547201, 18.426426], [7.104658, 14.429585, 16.695616], [1.592745, 11.255379, 24.190759], [0.867415, 8.932449, 22.470092], [10.342181, 10.771434, 20.46214], [1.630013, 11.219995, 18.451117], [0.908278, 8.908571, 16.723037], [2.489665, 7.107822, 24.190361], [1.764357, 4.784989, 22.471628], [11.240836, 6.624324, 20.464333], [2.525691, 7.077018, 18.452013], [1.794041, 4.753112, 16.736312], [3.385201, 2.957584, 24.191658], [2.663701, 0.638297, 22.470671], [1.048554, 2.478717, 20.459796], [3.428272, 2.932038, 18.452183], [2.703205, 0.593854, 16.7453], [0.285382, 0.193897, 24.190332], [11.0669, 13.080073, 22.464865], [9.445454, 14.916736, 20.461371], [0.316963, 0.162858, 18.455265], [11.111483, 13.068119, 16.723746]]}}, "notes_on_the_results": {"warnings": ["One barrier is too near zero for this method to settle the type of alignment."]}, "run_times": ["r²SCAN+rVV10 relaxation of a free sheet in VASP, on 9×6 k-points (8 atoms): 1,345 s on 16 vCPUs (Intel Xeon).", "r²SCAN and HSE06 bands of a free sheet in VASP, on 12×10 k-points (8 atoms): 1,225 s on 60 vCPUs (Intel Xeon).", "r²SCAN bands of a free sheet with spin–orbit coupling in VASP, on 12×10 k-points (8 atoms): 183 s on 60 vCPUs (Intel Xeon).", "r²SCAN+rVV10 relaxation of a free sheet in VASP, on 8×8 k-points (5 atoms): 645 s on 16 vCPUs (Intel Xeon).", "r²SCAN and HSE06 bands of a free sheet in VASP, on 12×12 k-points (5 atoms): 214 s on 16 vCPUs (Intel Xeon).", "r²SCAN bands of a free sheet with spin–orbit coupling in VASP, on 24×24 k-points (5 atoms): 425 s on 16 vCPUs (AMD EPYC).", "r²SCAN+rVV10 search for the stack's spacing in VASP, on 2×2 k-points (119 atoms): 3,157 s on 60 vCPUs (AMD EPYC).", "r²SCAN+rVV10 relaxation of the stack in VASP, on 2×2 k-points (119 atoms): 6,806 s on 60 vCPUs (Intel Xeon).", "r²SCAN+rVV10 energy and dipole of the stack in VASP, on 2×2 k-points (119 atoms): 2,017 s on 60 vCPUs (Intel Xeon).", "r²SCAN+rVV10 energy and dipole of the stack's lower sheet in VASP, on 2×2 k-points (64 atoms): 795 s on 60 vCPUs (AMD EPYC).", "r²SCAN+rVV10 energy and dipole of the stack's upper sheet in VASP, on 2×2 k-points (55 atoms): 899 s on 60 vCPUs (AMD EPYC)."]}